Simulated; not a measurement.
{"formula": "AgAsSe2", "space_group": "R-3m", "property": "the gap, split-off energies, and Rashba and valley splittings of an insulator", "method": {"name": "a study of the band edges with spin–orbit coupling, starting from the crystal as relaxed in r²SCAN", "program": "dft", "settings": {"functional": "r2SCAN"}, "run_in": "r²SCAN with spin–orbit coupling", "as_run": ["The DFT code calculated the crystal again in r²SCAN with spin–orbit coupling, self-consistently and with no atom moved."], "in_general": "The DFT code finds the band edges self-consistently with spin–orbit coupling, on the ground state's structure. A Rashba or other linear coefficient is half the slope at which the spins' branches part, from where time reversal joins them. In r²SCAN, split-off energies lie typically 5% under the measurements in Carrier and Wei (arXiv:cond-mat/0403409). One giant Rashba splitting matches Sakano's photoemission (arXiv:1205.3005). The gaps are too narrow. The DFT code gives the levels and spins. Our own scripts take their differences and slopes, and take the crystal field out of a split-off energy by Hopfield's model."}, "notes": ["The DFT code calculated the crystal again in r²SCAN with spin–orbit coupling, self-consistently and with no atom moved.", "The crystal has an inversion, which with time reversal keeps every level twofold, so no band's spins are split."], "structure": {"cell": {"a": 3.892, "c": 19.619}, "sites": [["Ag", "3a", 0, 0, 0], ["As", "3b", 0, 0, 0.5], ["Se", "6c", 0, 0, 0.2454]], "relaxed_in": "r²SCAN", "starting_structure": "a measured one from the Crystallography Open Database"}, "values": {"band_gap_with_spin–orbit_coupling_in_r²SCAN_in_eV": 0.1, "split-off_energy_of_the_valence_edge_in_r²SCAN_in_eV": null, "spin_splitting_at_the_valence_edge_in_r²SCAN_in_meV": 0, "linear_coefficient_of_the_valence_edge's_spin_splitting_in_r²SCAN_in_eV_Å": 0, "share_of_Rashba's_pattern_in_the_valence_edge's_spins_in_r²SCAN_in_%": 0, "share_of_the_valence_edge's_spins_on_one_axis_in_r²SCAN_in_%": null, "overall_share_of_the_valence_edge's_spins_on_one_axis_in_r²SCAN_in_%": null, "split-off_energy_of_the_conduction_edge_in_r²SCAN_in_eV": null, "spin_splitting_at_the_conduction_edge_in_r²SCAN_in_meV": 0, "linear_coefficient_of_the_conduction_edge's_spin_splitting_in_r²SCAN_in_eV_Å": 0, "share_of_Rashba's_pattern_in_the_conduction_edge's_spins_in_r²SCAN_in_%": 0, "share_of_the_conduction_edge's_spins_on_one_axis_in_r²SCAN_in_%": null, "overall_share_of_the_conduction_edge's_spins_on_one_axis_in_r²SCAN_in_%": null, "valley_splitting_of_the_valence_edge_in_r²SCAN_in_meV": 0}, "notes_on_the_results": {"notes": ["Band gap with the coupling: 0.10 eV, indirect, from a point near k = (0.22, 0.22, 0) to a point near k = (0, 0.18, 0.38), against 0.11 eV without it. Here k is in the reciprocal axes of the conventional cell.", "Without the coupling, neither edge is a threefold level that lies clear of the other bands, so no split-off energy is given."]}, "run_times": {"this_calculation": ["r²SCAN+SOC single point with band energies (4 atoms, 196 k-points, with a search for the band edges over many further k-points): 22 s on 16 vCPUs (AMD EPYC)."]}}